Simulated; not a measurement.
{"material": "A free film of polar orthorhombic (Pca2₁) HfO2 with (110) faces, 8 layers of cations thick, at its crystal's own lattice, with 1 × (O replaced by NH) on each face of the cell", "series": ["A free film of polar orthorhombic (Pca2₁) HfO2 with (110) faces, 8 layers of cations thick, at its crystal's own lattice, with both faces ended alike. What changes is the ending.", "A free film of HfO2 with faces that come from the fluorite cube's {110}, 8 layers of cations thick, at its crystal's own lattice, with 1 × (O replaced by NH) on each face of the cell. What changes is the phase and its face.", "A free film of a compound in the phase polar orthorhombic (Pca2₁) with (110) faces, 8 layers of cations thick, at its crystal's own lattice, with 1 × (O replaced by NH) on each face of the cell. What changes is the compound.", "A free film of polar orthorhombic (Pca2₁) HfO2 with (110) faces, 8 layers of cations thick, at its crystal's own lattice, with n × (O replaced by NH) on each face of the cell. What changes is the number n."], "method": "Plane-wave PAW DFT in VASP 6.6.1, with static nuclei and a 600 eV cutoff, on a neutral periodic film of Hf16O30N2H2 with 14 Å of vacuum and a dipole correction. It was cut from the crystal's r²SCAN+rVV10 structure (indexed on a cell of 5.225, 5.015 and 5.038 Å at 90.0°, 90.0° and 90.0°), with a face of 5.038 × 7.242 Å at 90.0°. Energies are on a 2×1 k-mesh that is shifted off Γ. Levels are on a 2×2 one with Γ, which can miss a band's edge, and so are HSE06's energies, as differences from r²SCAN+rVV10's. One-shot HSE06 is HSE06's energy and levels on r²SCAN+rVV10's orbitals, without self-consistency. There is no vibrational energy, substrate or electrode. The learned potential PET-MAD, with an electrostatic term of ours, relaxed 656 arrangements of a face on 2 cuts of the crystal, with the inside held, and then 54 whole films. With its steps, r²SCAN+rVV10 relaxed 5 structures, and this is the lowest that keeps the phase. The others ended +0.04, +0.07, +0.17 and +0.17 eV from it. No larger cell was searched, and no other phase unless the film fell into it. Every atom was free, with no symmetry. The other functionals' values are single points on that structure and on its crystal's. By our own marks, a film keeps its phase if at most a twentieth of its middle layers' bonds break, as few are new, and as vectors they lie within 0.35 Å of the crystal's on average. A bond that moves by over 1.2 Å counts as broken.", "known_errors": ["We have no measured energy for this sort of ending.", "The crystals' ionisation energies in HSE06, one-shot or self-consistent, against 9 from photoemission on oxides and GaN: 7% off on average (our mark is 10%), and 3 are too large in size; the changes between them are 71% off (mark 50%), and 24 of 27 go the right way. This missed our marks.", "A search with twice the effort, from another seed, found a lower form, by over 0.02 J/m², in 3 of 34 films with an ending or moved ions that keep their phase. The largest gain was 0.09 J/m², or 8% of their mean surface energy.", "The records give the forms so found, but a film with no such start may have missed as much.", "With hydrogen on the faces, the levels depend on which of several nearly tied arrangements is lowest. In 33 of our first 94 watered films with several forms, those within 0.1 eV of each other differed by over 0.5 eV in the vacuum's step, and by up to 1.9 eV, or 30% of an ionisation energy.", "In PBEsol, Quantum ESPRESSO's energies for each area differ from VASP's by 1.1% on average, in 82 of our bare films.", "On average over the 348 of our bare HfO2 films that had both, one-shot HSE06 differs from self-consistent HSE06 by 0.3% in the energy for each area, +0.05 eV (+0.6%) in the ionisation energy and +0.13 eV (+2.5%) in the gap.", "Another code, our DFT code, with its own PAW files, puts the polar, antipolar and tetragonal crystals' r²SCAN+rVV10 energies over the monoclinic's within 2.1 meV per cation of VASP's, and within 3.5%."], "thickness_at_the_crystal's_density_nm": 1.45, "r²SCAN+rVV10_phase": "Of the 78 bonds that its middle has as cut, it has broken 0, and it has made 0 new. As vectors they lie 0.07 Å from the crystal's. The coordination there is 6.8. So it keeps its phase.", "energies": {"about": "The film's energy over that of its crystal and the gases, for the area of its two faces, so it's their mean. The cell takes up 2 NH3 and gives off 2 H2O, as free molecules at 0 K.", "surface_energy_J_per_m2": {"r²SCAN+rVV10": 2.563, "r²SCAN": 2.326, "PBEsol": 2.134, "LDA": 2.318, "one-shot HSE06": 2.135, "HSE06": 2.127, "spread_as_percent_of_the_main_value": 17}, "the_compound's_usual_phase": "monoclinic (P2₁/c)", "the_film's_energy_over_that_phase's_crystal_and_the_gases_meV_per_cation": {"r²SCAN+rVV10": 774.2, "r²SCAN": 723.9, "PBEsol": 667.4, "LDA": 708.4, "one-shot HSE06": 679.5, "HSE06": 677.9}, "its_own_crystal's_part_of_that_meV_per_cation": {"r²SCAN+rVV10": 44.8, "r²SCAN": 61.7, "PBEsol": 60.0, "LDA": 48.6, "one-shot HSE06": 71.9, "HSE06": 72.4}, "coverage": "2.74 × (O replaced by NH) per nm²", "energy_of_the_change_from_the_bare_film_eV": {"for": "each (O replaced by NH)", "r²SCAN+rVV10": 1.114, "r²SCAN": 1.148, "PBEsol": 1.029, "LDA": 1.014, "one-shot HSE06": 1.054, "HSE06": 1.052, "methods_agree_on_the_sign": "yes"}}, "r²SCAN+rVV10_stress": {"about": "The film's stress beyond its crystal's, as the mean of its two faces. It's positive where a face would shrink, and x is along the cell's first axis.", "surface_stress_N_per_m": {"xx": -3.1, "yy": 0.45, "xy": -0.02}}, "r²SCAN+rVV10_polarisation": {"cations'_mean_shift_against_the_anions_along_x_y_and_the_normal_A": {"in_the_crystal": [-0.287, 0.0, 0.0], "in_the_film's_middle": [-0.282, 0.0, 0.0]}, "about_that_shift": "The film's is the crystal's, plus the mean change in each middle cation's offset from the centre of the 8 anions that are its nearest in the unstrained crystal.", "that_shift_in_the_middle_along_the_crystal's_as_percent_of_it": 98}, "levels_eV": {"the_top's_vacuum_over_the_bottom's": {"r²SCAN+rVV10": 0.01, "r²SCAN": 0.01, "PBEsol": 0.01, "LDA": 0.01, "HSE06": 0.01}, "about_the_edges": "Against the vacuum beside each face. The film's own edges are its last filled and first empty levels, wherever in the film they lie. The crystal's edges are those of the bulk, placed by the mean potential at the middle layers' cations, so they leave out surface states and confinement.", "the_film's_own_edges": {"r²SCAN+rVV10": {"top": {"ionisation_energy": 5.54, "electron_affinity": 1.49}, "bottom": {"ionisation_energy": 5.54, "electron_affinity": 1.48}, "gap": 4.06}, "one-shot HSE06": {"top": {"ionisation_energy": 6.15, "electron_affinity": 1.28}, "bottom": {"ionisation_energy": 6.14, "electron_affinity": 1.28}, "gap": 4.86}, "HSE06": {"top": {"ionisation_energy": 6.09, "electron_affinity": 1.31}, "bottom": {"ionisation_energy": 6.09, "electron_affinity": 1.31}, "gap": 4.78}}, "the_crystal's_edges": {"r²SCAN+rVV10": {"top": {"ionisation_energy": 6.15, "electron_affinity": 1.14}, "bottom": {"ionisation_energy": 6.15, "electron_affinity": 1.14}, "gap": 5.01}, "one-shot HSE06": {"top": {"ionisation_energy": 6.91, "electron_affinity": 0.63}, "bottom": {"ionisation_energy": 6.9, "electron_affinity": 0.63}, "gap": 6.27}, "HSE06": {"top": {"ionisation_energy": 6.82, "electron_affinity": 0.64}, "bottom": {"ionisation_energy": 6.81, "electron_affinity": 0.63}, "gap": 6.18}}, "change_in_the_crystal's_ionisation_energy_from_the_bare_film_as_the_faces'_mean": {"r²SCAN+rVV10": -0.09, "one-shot HSE06": -0.09, "HSE06": -0.11, "methods_agree_on_the_sign": "yes"}}, "r²SCAN+rVV10_structure": {"about": "Coordinations are Hoppe's effective ones, with their weighted bond lengths. An anion's charge is Bader's, with its hydrogens'. A face's anions are those down to 1.2 Å under its outer layer of cations.", "space_group_within_0.05_A": "P2_1", "its_cut_leaves_two_like_faces": true, "the_crystal": {"coordination": 6.8, "bond_A": 2.131, "bader_charge_e": 2.66, "anions": ["4 O on 3 cations at 2.10 Å, -1.32 e", "4 O on 4 cations at 2.17 Å, -1.34 e"]}, "layers_of_cations_from_the_top": {"coordination": [5.3, 6.5, 6.9, 6.8, 6.8, 6.9, 6.6, 5.3], "bond_A": [2.074, 2.127, 2.128, 2.13, 2.131, 2.128, 2.127, 2.074], "bader_charge_e": [2.55, 2.63, 2.66, 2.66, 2.66, 2.66, 2.63, 2.55]}, "spacings_between_them_A": [1.33, 2.185, 1.496, 2.104, 1.496, 2.185, 1.329], "their_changes_from_the_crystal's_percent": [-15.3, 6.7, -4.7, 2.8, -4.7, 6.7, -15.4], "each_face's_anions_and_any_foreign_ones_inside": {"top": ["1 NH on 3 cations at 2.25 Å, -1.20 e", "1 O on 2 cations at 2.01 Å, -1.27 e", "3 O on 3 cations at 2.08 Å, -1.31 e"], "bottom": ["1 NH on 3 cations at 2.24 Å, -1.20 e", "1 O on 2 cations at 2.01 Å, -1.27 e", "3 O on 3 cations at 2.08 Å, -1.31 e"]}, "cell_A": [[5.038, 0.0, 0.0], [0.0, 7.242, 0.0], [0.0, 0.0, 28.7]], "fractional_positions": {"H": "0.3543 0.5193 0.7561; 0.8543 0.7287 0.2439", "N": "0.5083 0.5232 0.7333; 0.0081 0.7243 0.2667", "O": "0.0739 0.1276 0.7264; 0.9916 0.5129 0.7183; 0.5821 0.0073 0.7075; 0.1076 0.8002 0.6803; 0.5004 0.2975 0.6536; 0.6076 0.6836 0.6507; 0.9959 0.2881 0.6495; 0.4981 0.0002 0.6026; 0.1105 0.6116 0.6003; 0.9972 0.9885 0.5979; 0.6110 0.4888 0.5708; 0.1118 0.2809 0.5555; 0.4982 0.7819 0.5274; 0.6109 0.1573 0.5254; 0.9985 0.7675 0.5242; 0.4986 0.4802 0.4757; 0.1109 0.0902 0.4745; 0.9983 0.4656 0.4725; 0.6120 0.9667 0.4443; 0.1109 0.7588 0.4291; 0.4972 0.2590 0.4019; 0.6105 0.6361 0.3996; 0.9982 0.2475 0.3973; 0.4960 0.9596 0.3504; 0.1076 0.5639 0.3492; 0.0005 0.9500 0.3463; 0.6075 0.4474 0.3196; 0.0816 0.2401 0.2923; 0.4915 0.7346 0.2815; 0.5736 0.1204 0.2734", "Hf": "0.7479 0.7485 0.7118; 0.7623 0.2820 0.7106; 0.2441 0.0544 0.6650; 0.2514 0.5301 0.6648; 0.7453 0.2356 0.5915; 0.7513 0.7598 0.5860; 0.2487 0.0133 0.5389; 0.2480 0.5300 0.5343; 0.7481 0.7176 0.4656; 0.7487 0.2343 0.4610; 0.2515 0.4878 0.4139; 0.2453 0.0119 0.4084; 0.7513 0.7176 0.3351; 0.7441 0.1933 0.3349; 0.2625 0.9657 0.2893; 0.2480 0.4989 0.2881"}}, "run_times": ["a crystal's r²SCAN+rVV10 relaxation in VASP, with steps from PET-MAD (12 atoms): 430 s on 8 vCPUs (AMD EPYC).", "a search of the faces with the learned potential PET-MAD, 7 runs (48 to 50 atoms): 126 to 329 s each on 16 vCPUs (AMD EPYC, Intel Xeon).", "a film's r²SCAN+rVV10 relaxation in VASP, with steps from PET-MAD, 6 runs (48 to 50 atoms): 377 to 586 s each on 16 vCPUs (AMD EPYC, Intel Xeon).", "relaxations with the learned potential PET-MAD, 6 runs (48 to 50 atoms): 18 to 71 s each on 8 vCPUs (AMD EPYC, Intel Xeon).", "a film's single points in VASP, in r²SCAN+rVV10, r²SCAN, PBEsol and the LDA, with Bader's charges by critic2, 2 runs (48 to 50 atoms): 598 to 689 s each on 16 vCPUs (AMD EPYC, Intel Xeon).", "a film's one-shot HSE06 single point in VASP, after one in r²SCAN+rVV10, 2 runs (48 to 50 atoms): 619 to 630 s each on 16 vCPUs (AMD EPYC, Intel Xeon).", "a film's HSE06 single point in VASP, after one in r²SCAN+rVV10, 2 runs (48 to 50 atoms): 3,309 to 4,636 s each on 32 vCPUs (AMD EPYC, Intel Xeon).", "a crystal's single points in VASP, in r²SCAN+rVV10, r²SCAN, PBEsol and the LDA, with Bader's charges by critic2, 2 runs (12 atoms): 138 to 257 s each on 8 vCPUs (AMD EPYC, Intel Xeon).", "a crystal's one-shot HSE06 single point in VASP, after one in r²SCAN+rVV10, 3 runs (12 atoms): 124 to 135 s each on 8 vCPUs (AMD EPYC, Intel Xeon).", "a crystal's HSE06 single point in VASP, after one in r²SCAN+rVV10, 3 runs (12 atoms): 583 to 1,012 s each on 32 vCPUs (AMD EPYC).", "a crystal's r²SCAN+rVV10 relaxation in VASP, with steps from PET-MAD (12 atoms): 473 s on 16 vCPUs (AMD EPYC).", "a crystal's single points in VASP, in r²SCAN+rVV10, r²SCAN, PBEsol and the LDA, with Bader's charges by critic2 (12 atoms): 176 s on 16 vCPUs (AMD EPYC).", "a molecule's r²SCAN+rVV10 relaxation in VASP, and its single points in the other functionals, 2 runs (3 to 4 atoms): 344 to 457 s each on 16 vCPUs (AMD EPYC, Intel Xeon)."]}